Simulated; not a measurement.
{"formula": "SrPdAl4", "space_group": "Pmma", "property": "orbital make-up of the electronic states", "method": {"name": "r²SCAN, with Löwdin's projections of the states", "program": "our DFT code", "known_error": "In our tests on 61 crystals, our DFT code and VASP agreed within 0.05 eV on a centre and 1 point on a share nine times in ten, but another choice of orbitals often changes a share by 10 to 60% of itself, and typically moves a centre by 0.1 eV, or by 0.3 for an early metal's d and 0.7 for a metal's p."}, "notes": ["Our DFT code projects the states on free atoms' orbitals, made orthogonal by Löwdin's method, and our own script averages over energy, so counts and shares are approximate.", "A shell's centre is the mean energy of the middle 80% of its filled states, over all its element's atoms, and its marks are the means around their 10% and 90% points. Its count includes its share of the bonds, so a formally empty shell has one too.", "Energies are from the Fermi level, and states are counted down to −12 eV, or −17 for Al 3p. A shell may have gaps between its marks, so its centre is a mean and needn't be a level. Weight in a distant band can pull a mark far out, and the centre too.", "Densities of states are of both spins, and are converged to about 5%, except beside narrow peaks and in dips. Those at the Fermi level are averaged over about 0.1 eV, so beside a steep edge they take in its tail.", "The rest of the states lies in shells that aren't named, such as most elements' outer s, or in no orbital, as between the atoms. Most metals' empty p shells aren't projected on, so their neighbours' counts and shares take in part of that weight.", "The empty d shell of Sr is projected on for the shares, and not for the counts.", "The d shell of Sr is wide enough to take in part of the neighbours' states, so its weight at the Fermi level can be too high."], "values": {"filled_shells": {"Pd 4d": {"electrons_per_atom": 9.3, "centre_eV": -5.01, "lower_mark_eV": -6.3, "upper_mark_eV": -3.3}, "Al 3p": {"electrons_per_atom": 2.3, "centre_eV": -3.55, "lower_mark_eV": -7.7, "upper_mark_eV": -1.0}}, "states_at_the_fermi_level_per_eV_per_atom": 0.28, "mean_states_per_eV_per_atom_in_ranges_from_the_fermi_level": {"−1.5 to 0 eV": 0.26, "−0.3 to 0 eV": 0.19, "0 to 0.3 eV": 0.35, "0 to 1.5 eV": 0.46}, "shares_at_the_fermi_level_percent": {"Al 3p": 44, "Sr 4d": 17, "Pd 4d": 9, "the rest": 30}, "states_at_the_fermi_level_per_eV_per_atom_of_its_element": {"Sr 4d": 0.3, "Pd 4d": 0.15, "Al 3p": 0.19}}, "structure": {"cell": {"a": 7.842, "b": 4.15, "c": 7.429}, "sites": [["Sr", "2e", 0.25, 0, 0.3987], ["Pd", "2e", 0.25, 0, 0.8181], ["Al", "2a", 0, 0, 0], ["Al", "2f", 0.25, 0.5, 0.0572], ["Al", "4j", 0.0622, 0.5, 0.7271]], "relaxed_in": "r²SCAN", "starting_structure": "a calculated one from the Alexandria database"}, "ground_state": {"method": "r²SCAN", "program": "our DFT code", "energy_above_hull_meV_per_atom": 45, "magnetic_order": "none"}, "notes_on_the_results": {"notes": ["Within 1.5 eV of the Fermi level the density of states, per eV and atom and averaged over about 0.1 eV, is highest (0.59) at +0.95 eV. Within 1.5 eV of the Fermi level it is lowest (0.14) at −0.30 eV."]}, "run_times": {"this_property": ["Our DFT code, r²SCAN single point with density of states, 2 runs (12 atoms, 225 k-points, 1,296-point k-mesh for the density of states): 16 to 17 s each on 16 vCPUs (AMD EPYC).", "Of these, the runs added for the analysis of the shells (methods run: r²SCAN) used 4.5 vCPU-minutes.", "Of these, the runs added for the analysis of the Fermi level (methods run: r²SCAN) used 4.3 vCPU-minutes.", "A calculation may also rest on runs that weren't added for it."]}}